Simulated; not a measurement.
{"formula": "PbS", "space_group": "Fm-3m", "property": "point defect", "of": {"defect": "Bi on Pb's site"}, "method": {"name": "HSE06 supercell at one k-point, with the atoms relaxed from where r²SCAN+rVV10 left them after a search in PBEsol, and corrected for its size, with r²SCAN+rVV10's changes of energy in a larger supercell of 128 atoms", "program": "VASP 6.6.1, with our DFT code for the band gap and the permittivities, and pydefect 0.10.1 for the correction", "known_error": "Twenty donors' levels were 0.13 eV from measured ones on average, but the eight deeper than 0.1 eV were 0.3 off and the worst 1.2; those tests had no larger supercell and no relaxation in the hybrid."}, "notes": ["Charges from +1 to −1 were calculated, in a supercell of 54 atoms whose images lie 12.6 Å apart. There, at one mean-value k-point, away from Γ, VASP relaxed seven defect structures with PBEsol, and then, with r²SCAN+rVV10, the best at each charge that the defect held. A relaxation stops, often at its first step in the second functional, once it is predicted to gain under 4 meV more in the first or 8 meV in the second, and that gain is counted. One that runs out of steps may have up to 50 meV left. The size correction (after Kumagai and Oba) uses a static permittivity of over 200.", "Spin–orbit coupling is left out, and could move a level in the 6p shell of Bi by half an eV or more, though hardly one in its 6s shell.", "A DX centre isn't ruled out, since the search has missed that deep state of charge −1 in other such donors. Only the nearest neighbours are listed, so longer bonds may be left out.", "A shallow level's depth isn't the hybrid's own, since the model takes its mass and permittivity from the study in r²SCAN.", "The remaining notes are on the crystal's structure and ground state.", "The ground state's two gaps alone don't show whether spin–orbit coupling has inverted the bands.", "Without spin–orbit coupling, the gap in r²SCAN+rVV10 of a compound of Pb, Bi or Po can be far wider than the real one, as it is in PbTe and Bi₂Te₃.", "With spin–orbit coupling a gap in r²SCAN+rVV10 is usually too narrow, unless the bands are inverted, so it needn't be nearer the real one than the gap without."], "caution": "Some of these results are doubtful; see the notes after them.", "values": {"host_band_gap_eV": 0.81, "stable_charges": [1, 0], "further_charges_may_be_stable": true, "transition_levels": [{"charges": "+1/0", "above_valence_band_eV": 0.81, "below_conduction_band_eV": 0.0, "kind": "shallow donor"}]}, "structure": {"cell": {"a": 5.941}, "sites": [["Pb", "4a", 0, 0, 0], ["S", "4b", 0.5, 0.5, 0.5]], "relaxed_in": "r²SCAN+rVV10", "starting_structure": "a measured one from the Crystallography Open Database"}, "ground_state": {"method": "r²SCAN+rVV10", "program": "our DFT code", "energy_above_hull_meV_per_atom": 0, "magnetic_order": "none"}, "notes_on_the_results": {"notes": ["VASP then relaxed the perfect cell and two of the defect's structures in HSE06, on the same lattice but without dispersion forces. The perfect cell's atoms hardly moved. The valence-band top is the perfect cell's highest level, moved by r²SCAN's step from its k-point to the true top, and the gap of 0.8 eV is HSE06's by our DFT code. These values leave out spin–orbit coupling, which narrows the ground state's gap by 0.48 eV.", "With r²SCAN+rVV10, VASP also relaxed the states that are stable or nearly so in a larger supercell, of 128 atoms whose images lie 16.8 Å apart, and corrected them likewise. That changed their energies by −0.01 eV at +1. HSE06 wasn't run in that cell, and its energies at those charges are given the same changes.", "As the Fermi level rises through the gap, the defect's charge goes from +1 to 0. (+1/0) is shallow: no deeper state of its electron was found, and a hydrogen-like model with a calculated band mass of 0.19 free-electron masses binds it by under 0.01 eV. No negative state was found to be stable in the gap.", "Counting from the valence-band top, the study from r²SCAN+rVV10's energies, in the same gap, has (+1/0) shallow, under 0.01 eV from the conduction-band bottom by a hydrogen-like model.", "At a charge of +1, it has 6 S at 2.81 to 2.87 Å, where Pb had 6 S at 2.97 Å.", "In HSE06 some of the charge is in a band at a charge of 0, so that state is left out.", "The defect's own relaxation in HSE06 gained 0.01 eV at +1.", "These further numbers aren't settled. A state at a charge of 0 isn't counted, since some of the charge is in a band. If it is counted, then by HSE06's own states, at +1 and 0, (+1/0) lies 0.20 eV inside the conduction band. The energy of so spread an electron depends on the cell. At its one k-point, the perfect crystal's lowest empty level lies 0.42 eV above the conduction-band bottom, and the electron gains up to 0.09 eV by exchange with itself."]}, "run_times": {"this_property": ["Our DFT code, r²SCAN single point, 2 runs (2 atoms): 3 s (6×6×6 k-mesh) and 3 s (9×9×9 k-mesh) on 4 vCPUs.", "Our DFT code, r²SCAN single point with band energies, 3 runs (2 atoms): from 2 s (432 k-points, bands at 12 k-points) to 4 s (7×7×7 k-mesh, bands at 4 k-points) on 4 vCPUs (AMD EPYC), summing to 10 s.", "Our DFT code, HSE06 single point with band energies (2 atoms, 7×7×7 k-mesh, bands at 1 k-point): 10 s on 16 vCPUs (AMD EPYC).", "Our DFT code, r²SCAN DFPT Γ-point phonons, permittivity and Born charges with their ground state (2 atoms, 9×9×9 k-mesh, 9×9×9 k-mesh for the density and further k-points of its own for the field's response): 24 s on 4 vCPUs (AMD EPYC).", "Our DFT code, r²SCAN DFPT Γ-point phonons with their ground state (2 atoms, 14×14×14 k-mesh): 8 s on 16 vCPUs (AMD EPYC).", "pydefect, finite-size charge corrections, 8 runs: 1 to 2 s each on 4 vCPUs (AMD EPYC), summing to 11 s.", "Its runs, timed or not, include those on the perfect crystal, and the semilocal search for the defect's structures."]}}